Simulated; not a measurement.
{"formula": "AlBr3", "space_group": "P2_1/c", "property": "orbital make-up of the electronic states", "method": {"name": "r²SCAN+rVV10, with Löwdin's projections of the states", "program": "our DFT code", "known_error": "In our tests on 61 crystals, our DFT code and VASP agreed within 0.05 eV on a centre and 1 point on a share nine times in ten, but another choice of orbitals often changes a share by 10 to 60% of itself, and typically moves a centre by 0.1 eV, or by 0.3 for an early metal's d and 0.7 for a metal's p."}, "notes": ["Our DFT code projects the states on free atoms' orbitals, made orthogonal by Löwdin's method, and our own script averages over energy, so counts and shares are approximate.", "A shell's centre is the mean energy of the middle 80% of its filled states, over all its element's atoms, and its marks are the means around their 10% and 90% points. Its count includes its share of the bonds, so a formally empty shell has one too.", "Energies are from the valence-band top, and states are counted down to −17 eV. A shell may have gaps between its marks, so its centre is a mean and needn't be a level. Weight in a distant band can pull a mark far out, and the centre too.", "The shares of the highest filled and the lowest empty state are means over any states that are degenerate with them. Those within 0.3 eV can differ, since a flatter band nearby can outweigh that state.", "These states are calculated without spin–orbit coupling, which would split Br 4p.", "The remaining notes are on the crystal's structure and ground state.", "A real form can lie above another if it is made at high pressure or temperature. DFT can also misrank two forms, as r²SCAN puts rutile above anatase, and hcp Co above bcc.", "Another structure of this formula may hold other molecules, as an isomer does, and then isn't a form of the same compound.", "In a crystal of molecules, the gap in r²SCAN+rVV10 was typically 35 to 45% narrower than by G₀W₀ in our tests."], "caution": "Some of these results are doubtful; see the notes after them.", "structure": {"cell": {"a": 7.436, "b": 6.894, "c": 10.069, "beta": 96.84}, "sites": [["Al", "4e", 0.2012, 0.0952, 0.0494], ["Br", "4e", 0.0784, 0.5713, 0.3475], ["Br", "4e", 0.251, 0.0923, 0.5058], ["Br", "4e", 0.4116, 0.5874, 0.6693]], "relaxed_in": "r²SCAN+rVV10", "starting_structure": "a measured one from the Crystallography Open Database"}, "values": {"filled_shells": {"Al 3p": {"electrons_per_atom": 1.5, "centre_eV": null, "lower_mark_eV": null, "upper_mark_eV": -1.5}, "Br 4p": {"electrons_per_atom": 5.3, "centre_eV": -1.66, "lower_mark_eV": -4.0, "upper_mark_eV": -0.3}}, "shares_within_0.3_eV_of_the_valence_band_top_percent": {"Br 4p": 98, "Al 3p": 1, "the rest": 1}, "shares_within_0.3_eV_of_the_conduction_band_bottom_percent": {"Br 4p": 25, "Al 3p": 2, "the rest": 73}, "shares_of_the_highest_filled_state_percent": {"Br 4p": 98, "Al 3p": 1, "the rest": 1}, "shares_of_the_lowest_empty_state_percent": {"Br 4p": 23, "the rest": 76}}, "ground_state": {"method": "r²SCAN+rVV10", "program": "our DFT code", "energy_above_hull_meV_per_atom": 26, "magnetic_order": "none"}, "notes_on_the_results": {"notes": ["Part of Al 3p lies far down, among the s bands, which pull its lower mark down to −14.5 eV, and can pull its centre too, which comes out at −6.48 eV, so neither is given as a value.", "The rest of the states lies in shells that aren't named, such as most elements' outer s, or in no orbital, as between the atoms. At the conduction-band bottom it is so large that the named shells are a poor description.", "The remaining notes are on the crystal's structure and ground state.", "Its volume ends 6% smaller than in the measured structure from which it began. The calculation leaves out thermal and zero-point expansion.", "The crystal lies 26 meV per atom above another structure of this formula, one built by analogy with a form of InBr₃, in space group C2/m."]}, "run_times": {"this_property": ["Our DFT code, r²SCAN+rVV10 single point with density of states (16 atoms, 48 k-points, 384-point k-mesh for the density of states): 56 s on 16 vCPUs (Intel Xeon)."]}}